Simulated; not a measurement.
{"formula": "Mg2HgS3", "space_group": "Fdd2", "property": "Seebeck coefficient against doping and temperature", "of": {"carriers": "electrons"}, "method": {"name": "Boltzmann equation at a constant relaxation time, on r²SCAN's bands with spin–orbit coupling", "program": "The DFT code and BoltzTraP2 26.3.1", "known_error": "In our only tests with gaps over 1 eV in r²SCAN, on three oxides and TiCoSb, whose gaps reach 2.2 eV, it fell short of all 14 measured coefficients, typically by a third. Our checks add no k-points between the lines that a note describes, so a value can occasionally be off by several times what they show, above all where many bands cross near an edge, as in a supercell."}, "notes": ["Each mass is that of one parabolic band with as many electrons and the same conductivity or Seebeck coefficient.", "The values without an axis are for grains of all orientations side by side.", "While one sign of carrier conducts, the coefficient depends on how the relaxation time changes with energy, and not on its length. The second set of values has scattering in proportion to the density of states, which in doped crystals missed measurements by more, nearly always falling short, and sometimes had the wrong sign.", "The highest power factor is sought among the dopings of 10¹⁷ to 10²¹ per cm³ that give the coefficient the carriers' own sign, and leave the Fermi level within 0.5 eV of the gap.", "Doping only moves the Fermi level in the static crystal's bands, which is crude at 10²¹ per cm³. Phonon drag and polarons are left out, and whether the crystal can be so doped or so heated isn't calculated.", "The remaining notes are on the crystal's structure and ground state.", "The gap in r²SCAN is typically 20 to 30% too narrow, by our tests."], "caution": "Some of these results are doubtful; see the notes after them.", "structure": {"cell": {"a": 8.116, "b": 24.353, "c": 11.504}, "sites": [["Mg", "8a", 0, 0, 0], ["Mg", "8a", 0, 0, 0.4986], ["Mg", "16b", 0.0015, 0.1657, 0.4978], ["Hg", "16b", 0.0004, 0.3312, 0.4989], ["S", "16b", 0, 0.2455, 0.3684], ["S", "16b", 0.0102, 0.0811, 0.875], ["S", "16b", 0.0092, 0.4173, 0.8775]], "relaxed_in": "r²SCAN", "starting_structure": "a calculated one from the Alexandria database"}, "values": {"net_doping_per_cm3": [1e+18, 1e+19, 1e+20, 1e+21], "seebeck_coefficient_microvolt_per_K": {"300 K": [-325, -146, -41, null], "600 K": [-417, -226, -80, null], "900 K": [-473, -279, -114, null]}, "seebeck_coefficient_with_scattering_by_density_of_states_microvolt_per_K": {"300 K": [-277, -105, -17, null], "600 K": [-363, -175, -37, null], "900 K": [-414, -221, -60, null]}, "seebeck_coefficient_by_axis_microvolt_per_K": {"a": {"300 K": [-326, -146, -42, null], "600 K": [-418, -228, -81, null], "900 K": [-475, -281, -117, null]}, "b": {"300 K": [-325, -145, -41, null], "600 K": [-416, -226, -78, null], "900 K": [-472, -278, -112, null]}, "c": {"300 K": [-325, -146, -40, null], "600 K": [-417, -226, -79, null], "900 K": [-472, -278, -112, null]}}, "conductivity_over_relaxation_time_1e18_per_ohm_m_s": {"300 K": [0.1, 0.97, 8.0, null], "600 K": [0.093, 0.91, 7.7, null], "900 K": [0.086, 0.84, 7.3, null]}, "conductivity_over_relaxation_time_by_axis_1e18_per_ohm_m_s": {"a": {"300 K": [0.11, 1.1, 9.0, null], "600 K": [0.1, 1.0, 8.8, null], "900 K": [0.097, 0.95, 8.4, null]}, "b": {"300 K": [0.093, 0.9, 7.3, null], "600 K": [0.086, 0.84, 7.1, null], "900 K": [0.079, 0.78, 6.7, null]}, "c": {"300 K": [0.095, 0.92, 7.5, null], "600 K": [0.088, 0.86, 7.3, null], "900 K": [0.081, 0.8, 6.9, null]}}, "fermi_level_above_the_conduction_band_bottom_eV": {"300 K": [-0.03, 0.05, 0.25, null], "600 K": [-0.12, 0.01, 0.24, null], "900 K": [-0.23, -0.04, 0.22, null]}, "conductivity_mass_in_electron_masses": {"300 K": [0.28, 0.29, 0.35, null], "600 K": [0.3, 0.31, 0.37, null], "900 K": [0.33, 0.33, 0.39, null]}, "seebeck_mass_in_electron_masses": {"300 K": [0.27, 0.27, 0.29, null], "600 K": [0.28, 0.28, 0.3, null], "900 K": [0.29, 0.29, 0.3, null]}, "highest_power_factor_over_relaxation_time_1e10_W_per_m_K2_s": {"300 K": 2.1, "600 K": 5.6, "900 K": 9.8}, "doping_at_that_power_factor_per_cm3": {"300 K": 1e+19, "600 K": 3e+19, "900 K": 6e+19}, "seebeck_coefficient_at_that_power_factor_microvolt_per_K": {"300 K": -136, "600 K": -138, "900 K": -142}, "gap_of_these_bands_eV": 2.19}, "ground_state": {"method": "r²SCAN", "program": "dft", "energy_above_hull_meV_per_atom": 34, "magnetic_order": "none"}, "notes_on_the_results": {"notes": ["The bands have a gap of 2.19 eV, against a gap of 2.20 eV without spin–orbit coupling.", "The sums count the calculated bands' states within 1.2 eV of the band edges, with BoltzTraP2's limit on the Fermi function's argument (fd._FD_XMAX) set to 60. For the second set, our script finds the mean squared velocity at each energy in bins of 0.005 meV, on up to eight randomly shifted k-meshes.", "BoltzTraP2 interpolated the bands from 491 k-points that symmetry leaves distinct, and misses further points near the edges by about 2 meV. The crystal's lattice planes lie up to 12.2 Å apart, so each k-point near a band edge was put on a line of 16 across the zone, at right angles to those planes. As a check, the sums were repeated with lines of half as many, and with a Fourier series that is smoother from one line to the next, each time with other random shifts. That changes the given tables of Seebeck coefficients and conductivities by 1% or less, with a coefficient's size taken as at least 86 μV/K and at most 500.", "A null Seebeck coefficient at one doping is where the Fermi level would lie over 0.5 eV beyond the gap, which wasn't calculated."]}, "run_times": {"this_property": ["r²SCAN+SOC single point with band energies, 3 runs (24 atoms, 25 k-points): from 55 s (bands at 26 k-points) to 2.1 min (bands at 80 k-points) on 16 vCPUs (AMD EPYC), summing to 4.5 min.", "r²SCAN+SOC single point with band energies, 3 runs (24 atoms, 25 k-points, bands at 123 k-points): 3.4 to 15 min each on 16 vCPUs (Intel Xeon), summing to 27 min.", "BoltzTraP2, band interpolation and Boltzmann transport, 3 runs (24 atoms, 34 bands): from 15 s (265 irreducible k-points) to 23 s (491 irreducible k-points) on 4 vCPUs (AMD EPYC), summing to 55 s.", "Together these used 8.3 vCPU-hours."]}}